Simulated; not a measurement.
{"formula": "Ni6Cu5Zn", "space_group": "Immm", "property": "magnetic ground state among collinear orders", "method": {"name": "r²SCAN", "program": "dft", "known_error": "On metals of V to Ni other than oxides and halides in our tests, it told rightly whether a magnet has a net moment or is an antiferromagnet in 82 of 96, made strong magnets' net moments 14% too large on average, and gave moments to 13 of 22 that have no magnetic order. Its competing phases and elements may have used any of our builds. Put on one zero, their energies agreed within 0.13 meV per atom in nine of ten, but about one magnetic run in fifty ended in another state."}, "notes": ["The moments are spins alone, and a site's is that within a sphere whose radius is about 0.4 of its atom's shortest bond.", "A label such as Ni1 counts that element's sites, in the structure's order.", "Moments that are too large can reverse the polarisation's sign, as they do in iron.", "In our tests r²SCAN made most magnetic metals' net moments too large, a few by over half. A weak moment can be several times too large, and even a large one may not be real."], "caution": "Some of these results are doubtful; see the notes after them.", "structure": {"cell": {"a": 3.566, "b": 6.933, "c": 10.68}, "sites": [["Ni", "4g", 0, 0.2495, 0], ["Ni", "8l", 0, 0.2502, 0.3328], ["Cu", "2b", 0, 0.5, 0.5], ["Cu", "4i", 0, 0, 0.1662], ["Cu", "4j", 0.5, 0, 0.3312], ["Zn", "2c", 0.5, 0.5, 0]], "relaxed_in": "r²SCAN", "starting_structure": "a calculated one from the Alexandria database"}, "values": {"magnetic_order": "ferromagnetic", "kind_of_order_is_decided_in_this_method": false, "net_moment_μB_per_formula_unit": 1.7, "magnetisation_T": 0.15, "site_moments_μB": {"Ni1": 0.28, "Ni2": 0.31}, "spin_polarisation_at_fermi_level_percent": -50, "list_of_orders": [{"order": "spins opposed in all of the Ni2–Ni2 pairs at 2.51 Å, none of the Ni1–Ni1 pairs at 3.46 Å and none of the Ni2–Ni2 pairs at 3.47 Å (0.3 μB on only 1/3 of the Ni)", "energy_meV_per_magnetic_atom": -0.4}, {"order": "parallel spins", "energy_meV_per_magnetic_atom": 0}, {"order": "spins opposed in all of the Ni2–Ni2 pairs at 2.51 Å, all of the Ni1–Ni1 pairs at 3.46 Å and all of the Ni2–Ni2 pairs at 3.47 Å (0.3 μB on only 1/3 of the Ni)", "energy_meV_per_magnetic_atom": 0.2}]}, "ground_state": {"method": "r²SCAN", "program": "dft", "energy_above_hull_meV_per_atom": 66}, "notes_on_the_results": {"notes": ["By their coarse meshes of k-points, the list's energies can be several meV off.", "The polarisation is averaged over about 0.1 eV, and is negative since it favours the minority spin.", "The magnetic order is undecided, since the lowest states are too close to rank with confidence. One of them has opposed spins and no net moment, and the values are for another. DFT often gives a metal weak moments that the real one lacks, so this one's may not be real.", "This is the lowest state found from 27 collinear starts. The list's distances and energies, per Ni, are from rougher runs with fewer k-points, on the structure relaxed from parallel spins. With the two compared states relaxed and with the full k-points, the lowest of them no longer lies lower. The list leaves out further states, from +0.5 up."]}}